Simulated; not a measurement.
{"formula": "NaLiHgTe2", "space_group": "C2/m", "property": "refractive index and optical absorption", "method": {"name": "r²SCAN+rVV10 by independent particles, moved to HSE06's gap, without excitons, local fields, phonons or spin–orbit coupling", "program": "dft", "known_error": "In our tests on 54 crystals with direct gaps over 1.2 eV, it missed the refractive index measured below the gap by 3% on average, while Abbe numbers were about a quarter too high, and absorption near the edge was often only half the measured."}, "notes": ["If p, d or f levels of Hg and Te form a band edge, spin–orbit coupling mixes them, which can shrink the spread between polarisations.", "The onsets share the error of HSE06's gap. In our tests on 150 semiconductors to which it gave 1 to 4 eV, HSE06 missed the measured gap by 0.3 eV on average, and was up to about 1 eV too narrow in ionic ones.", "The remaining notes are on the crystal's structure and ground state.", "Without spin–orbit coupling, a narrow gap in r²SCAN+rVV10 of a compound of Sb, Te, Hg or Tl can be too wide as well as too narrow.", "With spin–orbit coupling a gap in r²SCAN+rVV10 is usually too narrow, so it needn't be nearer the real one than the gap without."], "caution": "Some of these results are doubtful; see the notes after them.", "structure": {"cell": {"a": 15.01, "b": 4.562, "c": 10.875, "beta": 128.09}, "sites": [["Na", "4i", 0.2233, 0, 0.1402], ["Li", "4i", 0.3595, 0, 0.5759], ["Hg", "4i", 0.0445, 0, 0.7034], ["Te", "4i", 0.1823, 0, 0.6003], ["Te", "4i", 0.4324, 0, 0.1244]], "relaxed_in": "r²SCAN+rVV10", "starting_structure": "a calculated one from the Alexandria database"}, "values": {"refractive_index_at_long_wavelengths": 2.71, "electronic_permittivity": 7.33, "refractive_index_at_589_nm": 3.34, "refractive_index_at_589_nm_by_polarisation": {"perpendicular to the bc plane": 3.0, "along c": 3.45, "along b": 3.54}, "birefringence_at_long_wavelengths": 0.191, "birefringence_at_589_nm": 0.545, "abbe_number": null, "onset_of_direct_absorption_at_1_per_μm_eV": 1.64, "onset_above_band_gap_eV": 0.37, "onset_of_direct_absorption_at_10_per_μm_eV": 2.18, "direct_absorption_at_589_nm_per_μm": 7.6, "efficiency_of_an_ideal_solar_cell_0.5_μm_thick_by_direct_absorption_percent": 23.1}, "ground_state": {"method": "r²SCAN+rVV10", "program": "dft", "energy_above_hull_meV_per_atom": 40, "magnetic_order": "none"}, "notes_on_the_results": {"notes": ["Every transition is moved up by 0.39 eV, which makes the least direct gap 1.45 eV, as in HSE06. The band gap in HSE06 is 1.27 eV, and without phonons nothing is absorbed between the two.", "The transition across r²SCAN+rVV10's least direct gap, at Γ, is allowed: its Kane energy 2|p|²/m is 2.11 eV, as a mean over polarisations.", "Some polarisation reaches 1 per μm at 1.47 eV, and at 1.77 eV all of them do, a spread of 0.29 eV. The first polarisation lies at 12° from a and the last at 58° from c, 82° apart.", "Up to 8 eV, the mean ε₂, smoothed by 0.1 eV, has peaks of 7.5 at 3.4 eV and 10 at 5.9 eV.", "Light of 589 nm lies above the direct gap, so the index there is the real part of a complex one, which we haven't tested and which can change fast with the wavelength. The mean index rises by 0.1036 from 656 to 486 nm, for an Abbe number of 22.6, which doesn't count, since the crystal absorbs at or near those wavelengths.", "Sunlight (AM1.5G) offers 36.8 mA/cm² above the band gap of 1.27 eV, of which a film 500 nm thick on a mirror, with no reflection at its front, absorbs 26.1 by direct transitions. With only the radiative loss of a perfect absorber with that gap, a film's efficiency would be 23.1%.", "Spin–orbit coupling, which is left out, narrows the least direct gap by 0.20 eV, and may move the onsets by as much. The absorption at 589 nm could then be much stronger."]}, "run_times": {"this_property": ["HSE06 single point with band energies (10 atoms, 60 k-points, bands at 4 k-points): 32 s on 16 vCPUs (Intel Xeon).", "r²SCAN+rVV10 single point with independent-particle optics (10 atoms, 60 k-points, 15-point k-mesh for the optics, 116 bands, k·p interpolation between the k-points): 2.0 min on 4 vCPUs (Intel Xeon).", "r²SCAN+rVV10 single point with independent-particle optics (10 atoms, 60 k-points, 1 k-point for the optics, 17 empty bands): 52 s on 4 vCPUs (Intel Xeon).", "Together these used 20 vCPU-minutes."]}}